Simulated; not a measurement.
{"formula": "Nb3Au", "space_group": "Pm-3n", "property": "relaxed structure and ground state", "method": {"name": "vdW-DF3-opt2", "program": "VASP 6.6.1", "in_general": "The crystal is relaxed with density functional theory in VASP, a plane-wave PAW code, using vdW-DF3-opt2, a nonlocal van der Waals functional, with spin. DFT starts from a learned potential's guess (PET-MAD or PET-OMat) where that lies near the starting structure, and from the starting structure too where the guess goes far. A few collinear magnetic orders are tried wherever a moment survives, and the relaxation keeps the starting symmetry unless such an order lowers it. All this is at 0 K, for perfectly ordered crystals, without zero-point energy, spin–orbit coupling or a Hubbard U. VASP gives the energies, forces and stresses, and our own optimiser moves the atoms and the cell, with the stress corrected for the finite cutoff."}, "structure": {"cell": {"a": 5.202}, "sites": [["Nb", "6c", 0.25, 0, 0.5], ["Au", "2a", 0, 0, 0]], "relaxed_in": "vdW-DF3-opt2", "starting_structure": "a measured one from the Crystallography Open Database", "before_relaxation": {"space_group": "Pm-3n", "cell": {"a": 5.208}, "sites": [["Nb", "6c", 0.25, 0, 0.5], ["Au", "2a", 0, 0, 0]]}}, "values": {"volume_Å3_per_atom": 17.6, "density_g_per_cm3": 11.22, "formation_energy_eV_per_atom": -0.113, "band_gap_eV": 0.0, "magnetic_order": "none"}, "measured": ["Measured at an unlisted temperature: a = 5.208 Å (Flükiger et al., Physics Letters A, 1969; COD 1510254). The relaxed volume is 0.3% smaller."], "notes_on_the_results": {"notes": ["Relaxed Nb₃Au: space group Pm-3n, 8 atoms in the primitive cell, 17.60 Å³ per atom, 11.22 g/cm³", "Neighbours: Nb has 10 Nb (2 at 2.60 and 8 at 3.19 Å) and 4 Au at 2.91 Å. Au has 12 Nb at 2.91 Å [icosahedron].", "Formation energy: −0.113 eV per atom, from bcc Nb (space group Im-3m) and fcc Au (space group Fm-3m).", "Magnetism: no moments. No lower state came from starting with parallel or opposed spins.", "Band gap (vdW-DF3-opt2): none, so it is a metal. The density of states at the Fermi level, averaged over about 0.1 eV, is 1.69 per eV per atom."]}, "run_times": {"this_calculation": ["VASP, vdW-DF3-opt2 single point, 6 runs (8 atoms): from 35 s (32 k-points, spin-polarised, light settings) to 2.2 min (500 k-points) on 16 vCPUs, summing to 8.1 min.", "VASP, vdW-DF3-opt2 single point, 3 runs (16 atoms, 128 k-points, spin-polarised, light settings): 2.7 to 4.2 min each on 32 vCPUs (AMD EPYC), summing to 9.9 min.", "The learned potential PET-OMat, finite-difference Hessian to precondition DFT's relaxation (8 atoms): 11 s on 4 vCPUs (AMD EPYC).", "VASP, vdW-DF3-opt2 relaxation (8 atoms, 128 k-points, 3 steps): 2.5 min on 16 vCPUs (AMD EPYC).", "VASP, vdW-DF3-opt2 single point with band energies (8 atoms, 500 k-points, bands at 48 k-points): 5.6 min on 16 vCPUs (AMD EPYC).", "Together these used 9.6 vCPU-hours."]}}